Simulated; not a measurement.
{"material": "amorphous Al₀.₇Ti₀.₃O₁.₄₁N₀.₁₆ on GaN", "family": "amorphous insulators on GaN and silicon carbide", "design": {"channel": "GaN", "host": "Al", "guest": "Ti", "share": 0.3, "nitrogen": 0.1}, "what": "one cell of amorphous Al₀.₇Ti₀.₃O₁.₄₁N₀.₁₆", "formula": "Al33Ti14N7O67", "method": "Quenched from the melt with the learned potential PET-MAD, which also gave the vibrations, and relaxed with its cell in r²SCAN (our DFT code). The gap with vibrations is from one snapshot, so its difference from the gap at rest is noisy. A gap is at Γ. It passes over one filled level for every 20 anions, and up to as many empty ones that are spread over fewer than ten atoms. The optical permittivity is from r²SCAN in VASP.", "check_against_measurements": {"summary": "Barriers for holes were compared with 18 photoemission values from three groups, mostly of simple oxides on GaN. A change of insulator within one group's values was 0.63 eV off, against 1.03 eV for predicting no change, but among the metal oxides alone it was hardly better than predicting no change. Barriers for electrons failed the same check (1.6 eV off, no better than no change), and oxynitrides, the interface's own dipole and the other properties are unchecked.", "properties": {"barrier for holes": {"bar": "missed, with an error in a change of 0.63 eV, where 0.5 was allowed and predicting no change gives 1.03", "least_change_taken_as_resolved": "0.65 eV"}}, "failed": {"barrier for electrons": "an error in a change of 1.63 eV, against a bar of 0.50 and 1.60 for predicting no change"}}, "known_limit": "Against 12 measured cases on GaN and SiC, ten of this method's conduction edges were within about 0.8 eV, as often high as low. MgO's was about 3 eV too low, and that of an oxide of Al and Ti 1.5 eV too high. So a change in the barrier for electrons between insulators was no better than predicting none.", "caveats": ["By our own rule, a cell is partly crystallised if its cations' strongest Bragg peak is over half a perfect crystal's. Glassy ones have 0.15 to 0.4 of it, and some lie between.", "The hybrid's gaps of these glasses can miss those of real films by about 2 eV either way. Silica's is 9.9 eV against a measured 8.9 (Afanas'ev and Stesmans, 2000), and MgO's barriers on GaN are 2.3 eV for holes and 0.1 for electrons, against a measured 1.2 and 2.8 (Supardan and colleagues, 2019)."], "quench_ps": 14.4, "partly_crystallised": false, "density_g_cm3": 3.125, "optical_permittivity_zz": 3.42, "gap_ev": {"r2scan": 3.35, "hse06": 4.299, "dielectric_dependent_pbe0": 5.463, "dielectric_dependent_pbe0_with_vibrations": 5.542}, "cations": {"Al": {"anions_around": 4.455, "median_bond_angstrom": 1.811}, "Ti": {"anions_around": 5.214, "median_bond_angstrom": 1.947}}, "largest_force_left_ev_angstrom": 0.041, "structure_from_learned_potential": {"lattice_angstrom": [[11.316, 0.0, 0.0], [0.0, 11.316, 0.0], [0.0, 0.0, 11.316]], "sites_fractional": [["Al", 0.601, 0.199, 0.6359], ["Al", 0.0314, 0.5899, 0.5789], ["O", 0.2971, 0.203, 0.8871], ["Al", 0.7805, 0.9718, 0.6455], ["N", 0.9194, 0.3797, 0.0347], ["N", 0.3189, 0.1743, 0.2741], ["O", 0.5089, 0.7578, 0.356], ["Ti", 0.9072, 0.8218, 0.4339], ["Ti", 0.6716, 0.5723, 0.932], ["O", 0.2258, 0.8886, 0.3443], ["Al", 0.48, 0.1596, 0.2992], ["O", 0.0711, 0.2238, 0.9412], ["Al", 0.9257, 0.9456, 0.8365], ["O", 0.2733, 0.0547, 0.5049], ["N", 0.7166, 0.4794, 0.5284], ["O", 0.8104, 0.9391, 0.1015], ["Al", 0.4677, 0.602, 0.7642], ["Ti", 0.2627, 0.4815, 0.1467], ["O", 0.3761, 0.581, 0.1881], ["Ti", 0.1956, 0.2791, 0.3061], ["O", 0.9951, 0.5156, 0.4419], ["O", 0.3745, 0.3657, 0.0726], ["O", 0.5797, 0.653, 0.5612], ["O", 0.0954, 0.5339, 0.1171], ["Ti", 0.5861, 0.803, 0.5086], ["Ti", 0.7505, 0.6204, 0.6099], ["O", 0.1849, 0.289, 0.1269], ["O", 0.3167, 0.6494, 0.7821], ["Al", 0.8346, 0.3845, 0.618], ["O", 0.0328, 0.7448, 0.516], ["O", 0.6687, 0.9089, 0.3903], ["Al", 0.8152, 0.2116, 0.7822], ["Al", 0.2955, 0.0271, 0.3511], ["O", 0.2321, 0.8293, 0.5924], ["O", 0.279, 0.3374, 0.5047], ["Al", 0.5466, 0.8923, 0.2892], ["O", 0.1584, 0.8292, 0.1075], ["O", 0.1845, 0.5398, 0.5784], ["Al", 0.3822, 0.1208, 0.7837], ["Al", 0.283, 0.4938, 0.455], ["O", 0.8879, 0.5517, 0.2335], ["O", 0.5534, 0.2758, 0.2207], ["O", 0.995, 0.8923, 0.7099], ["Al", 0.3631, 0.8086, 0.8208], ["O", 0.9001, 0.3397, 0.7736], ["Al", 0.8026, 0.8043, 0.0213], ["O", 0.7336, 0.2006, 0.9143], ["Al", 0.5521, 0.4681, 0.5326], ["O", 0.5205, 0.3076, 0.5611], ["O", 0.7049, 0.8357, 0.6564], ["N", 0.6566, 0.7291, 0.9873], ["O", 0.3045, 0.6539, 0.4108], ["O", 0.8581, 0.9543, 0.5119], ["Al", 0.9472, 0.4395, 0.8795], ["O", 0.4698, 0.891, 0.5532], ["Al", 0.5255, 0.3288, 0.076], ["O", 0.4438, 0.4913, 0.4211], ["O", 0.6253, 0.5675, 0.296], ["O", 0.5643, 0.9105, 0.1449], ["Al", 0.544, 0.8531, 0.0101], ["Al", 0.6001, 0.1102, 0.9164], ["Al", 0.9571, 0.2356, 0.3984], ["Al", 0.3805, 0.3469, 0.6355], ["O", 0.4946, 0.1809, 0.0143], ["Ti", 0.7152, 0.239, 0.2782], ["Al", 0.9289, 0.5491, 0.0787], ["O", 0.8519, 0.5575, 0.9331], ["O", 0.5369, 0.1513, 0.7756], ["O", 0.2045, 0.8423, 0.8536], ["O", 0.508, 0.7587, 0.7814], ["O", 0.8959, 0.5396, 0.6476], ["O", 0.9142, 0.2954, 0.5273], ["O", 0.0984, 0.4525, 0.8413], ["N", 0.9525, 0.8866, 0.2869], ["O", 0.7995, 0.6944, 0.4562], ["O", 0.121, 0.2127, 0.6848], ["O", 0.2403, 0.0514, 0.0406], ["O", 0.0943, 0.6794, 0.3051], ["O", 0.6041, 0.9542, 0.9027], ["O", 0.5252, 0.5338, 0.8907], ["Al", 0.2036, 0.54, 0.744], ["O", 0.3597, 0.9682, 0.7515], ["Ti", 0.0415, 0.5059, 0.2963], ["Ti", 0.1216, 0.8043, 0.7161], ["Ti", 0.7612, 0.5341, 0.356], ["O", 0.6984, 0.6304, 0.7696], ["O", 0.022, 0.9697, 0.947], ["Ti", 0.8871, 0.0312, 0.2033], ["Ti", 0.1645, 0.2891, 0.8129], ["O", 0.2796, 0.3982, 0.7485], ["O", 0.6151, 0.148, 0.3801], ["O", 0.7248, 0.2784, 0.6766], ["O", 0.3896, 0.8433, 0.9749], ["O", 0.7744, 0.3742, 0.3219], ["O", 0.7708, 0.1916, 0.1357], ["O", 0.0806, 0.6516, 0.7279], ["O", 0.676, 0.0701, 0.5833], ["O", 0.6562, 0.4049, 0.032], ["Al", 0.09, 0.086, 0.0086], ["Al", 0.6665, 0.7933, 0.8113], ["O", 0.0092, 0.1246, 0.1386], ["O", 0.4475, 0.0047, 0.3268], ["Ti", 0.1931, 0.7603, 0.4269], ["N", 0.2159, 0.4488, 0.3059], ["Al", 0.7768, 0.3039, 0.0286], ["O", 0.1108, 0.1934, 0.424], ["Al", 0.2437, 0.8967, 0.0013], ["Al", 0.0277, 0.2853, 0.1055], ["Al", 0.3355, 0.9474, 0.5979], ["Al", 0.728, 0.0482, 0.4345], ["N", 0.8415, 0.1257, 0.3418], ["O", 0.9228, 0.7175, 0.0809], ["O", 0.8169, 0.8413, 0.8687], ["O", 0.3456, 0.1937, 0.656], ["O", 0.4583, 0.4891, 0.6571], ["Al", 0.4646, 0.6108, 0.3187], ["Ti", 0.0377, 0.7767, 0.1874], ["O", 0.0145, 0.326, 0.2702], ["Al", 0.3173, 0.2076, 0.0494], ["Al", 0.2126, 0.1967, 0.556], ["O", 0.8447, 0.0588, 0.7594]]}, "structure_after_r2scan": {"lattice_angstrom": [[11.344, -0.058, 0.04], [-0.058, 10.964, -0.149], [0.04, -0.149, 11.667]], "sites_fractional": [["Al", 0.6018, 0.2012, 0.6374], ["Al", 0.03, 0.5929, 0.5771], ["O", 0.3003, 0.209, 0.88], ["Al", 0.7832, 0.9746, 0.636], ["N", 0.9225, 0.3791, 0.0362], ["N", 0.3187, 0.1773, 0.2936], ["O", 0.5054, 0.7577, 0.3594], ["Ti", 0.9131, 0.8222, 0.4272], ["Ti", 0.6727, 0.566, 0.9258], ["O", 0.2239, 0.8857, 0.3476], ["Al", 0.4797, 0.1637, 0.3055], ["O", 0.0805, 0.2284, 0.9436], ["Al", 0.9199, 0.9471, 0.8305], ["O", 0.2674, 0.0513, 0.5084], ["N", 0.7161, 0.4797, 0.5277], ["O", 0.8063, 0.9341, 0.1002], ["Al", 0.4632, 0.5973, 0.7688], ["Ti", 0.2611, 0.4773, 0.1564], ["O", 0.3768, 0.5793, 0.197], ["Ti", 0.1908, 0.2739, 0.3066], ["O", 0.9939, 0.5127, 0.4423], ["O", 0.3762, 0.3663, 0.0726], ["O", 0.5823, 0.6548, 0.5546], ["O", 0.0974, 0.5342, 0.1255], ["Ti", 0.583, 0.8072, 0.5028], ["Ti", 0.7488, 0.6288, 0.611], ["O", 0.1892, 0.2891, 0.1318], ["O", 0.3144, 0.6508, 0.7854], ["Al", 0.8305, 0.3865, 0.615], ["O", 0.0319, 0.7473, 0.5128], ["O", 0.6673, 0.9089, 0.3868], ["Al", 0.8114, 0.2163, 0.7822], ["Al", 0.2975, 0.0255, 0.3604], ["O", 0.2311, 0.8289, 0.5975], ["O", 0.2788, 0.3367, 0.5128], ["Al", 0.5465, 0.8907, 0.2883], ["O", 0.16, 0.8336, 0.1097], ["O", 0.1812, 0.541, 0.579], ["Al", 0.3864, 0.1236, 0.7819], ["Al", 0.2819, 0.4913, 0.4595], ["O", 0.8898, 0.5575, 0.2364], ["O", 0.5532, 0.2702, 0.2156], ["O", 0.9969, 0.8968, 0.7087], ["Al", 0.3655, 0.8116, 0.8225], ["O", 0.9054, 0.3402, 0.7737], ["Al", 0.8081, 0.7985, 0.0147], ["O", 0.7348, 0.2006, 0.9132], ["Al", 0.5513, 0.4717, 0.5322], ["O", 0.5209, 0.3059, 0.5628], ["O", 0.7075, 0.8353, 0.6555], ["N", 0.6578, 0.7234, 0.986], ["O", 0.3053, 0.6525, 0.4171], ["O", 0.8597, 0.9567, 0.5055], ["Al", 0.9502, 0.4381, 0.8836], ["O", 0.4704, 0.8991, 0.5547], ["Al", 0.5261, 0.3265, 0.077], ["O", 0.4432, 0.4853, 0.423], ["O", 0.6254, 0.5656, 0.3027], ["O", 0.5589, 0.904, 0.1473], ["Al", 0.5468, 0.8498, 0.0121], ["Al", 0.6007, 0.1096, 0.9111], ["Al", 0.9525, 0.2367, 0.397], ["Al", 0.3803, 0.3457, 0.6341], ["O", 0.493, 0.1789, 0.0058], ["Ti", 0.7163, 0.2374, 0.272], ["Al", 0.9277, 0.548, 0.0833], ["O", 0.8502, 0.5552, 0.9349], ["O", 0.5416, 0.1485, 0.7736], ["O", 0.2062, 0.8466, 0.8606], ["O", 0.509, 0.7563, 0.7829], ["O", 0.8936, 0.5444, 0.6421], ["O", 0.9021, 0.2863, 0.5265], ["O", 0.0995, 0.4576, 0.8424], ["N", 0.9522, 0.8842, 0.2808], ["O", 0.8015, 0.6971, 0.4536], ["O", 0.1204, 0.209, 0.6858], ["O", 0.2414, 0.0555, 0.0338], ["O", 0.0952, 0.6802, 0.3104], ["O", 0.6057, 0.9488, 0.903], ["O", 0.5274, 0.522, 0.8823], ["Al", 0.1993, 0.5429, 0.7411], ["O", 0.361, 0.966, 0.7527], ["Ti", 0.0389, 0.5061, 0.2999], ["Ti", 0.1259, 0.8124, 0.7238], ["Ti", 0.7611, 0.5371, 0.3609], ["O", 0.6999, 0.6293, 0.7657], ["O", 0.011, 0.9715, 0.9412], ["Ti", 0.8875, 0.029, 0.1966], ["Ti", 0.1648, 0.2907, 0.8107], ["O", 0.2782, 0.3999, 0.7452], ["O", 0.6174, 0.153, 0.3775], ["O", 0.7204, 0.2887, 0.6856], ["O", 0.3932, 0.8416, 0.9741], ["O", 0.7807, 0.373, 0.3235], ["O", 0.7738, 0.1887, 0.1325], ["O", 0.0788, 0.6567, 0.7252], ["O", 0.6796, 0.0745, 0.5771], ["O", 0.6574, 0.4046, 0.0347], ["Al", 0.0894, 0.0843, 0.0035], ["Al", 0.6654, 0.7969, 0.809], ["O", 0.0124, 0.122, 0.1333], ["O", 0.4479, 0.0041, 0.3304], ["Ti", 0.1922, 0.76, 0.4333], ["N", 0.2136, 0.4471, 0.3125], ["Al", 0.7786, 0.3022, 0.0297], ["O", 0.1045, 0.1963, 0.4273], ["Al", 0.2492, 0.894, 0.0053], ["Al", 0.0316, 0.2873, 0.1079], ["Al", 0.3354, 0.951, 0.6023], ["Al", 0.7291, 0.0519, 0.4309], ["N", 0.8402, 0.1228, 0.3344], ["O", 0.9279, 0.7165, 0.0784], ["O", 0.8155, 0.8375, 0.8667], ["O", 0.3473, 0.1878, 0.6562], ["O", 0.4546, 0.4948, 0.6522], ["Al", 0.4625, 0.6053, 0.3244], ["Ti", 0.0425, 0.771, 0.1887], ["O", 0.0115, 0.3231, 0.2689], ["Al", 0.3166, 0.2115, 0.0338], ["Al", 0.2067, 0.1964, 0.5561], ["O", 0.839, 0.0596, 0.7544]]}, "run_times": ["r²SCAN and HSE06 on the channel's crystal in our DFT code (4 atoms): 11 s on 16 vCPUs (Intel Xeon).", "melt, quench and vibrations of the glass with PET-MAD, 6 runs (121 atoms): 2,040 to 2,513 s each on 4 vCPUs (AMD EPYC).", "r²SCAN relaxation of the glass in our DFT code, 6 runs (121 atoms): 172 to 491 s each on 16 vCPUs (AMD EPYC, Intel Xeon).", "levels of the glass in our DFT code, once with HSE06 and twice with dielectric-dependent PBE0, 6 runs (121 atoms): 249 to 931 s each on 16 vCPUs (AMD EPYC, Intel Xeon).", "melt and quench of the insulator on the channel with PET-MAD, 10 runs (305 atoms): 1,387 to 2,086 s each on 16 vCPUs (AMD EPYC, Intel Xeon).", "r²SCAN relaxation of the stack in our DFT code, 10 runs (395 atoms): 350 to 659 s each on 16 vCPUs (AMD EPYC, Intel Xeon)."]}